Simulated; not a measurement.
{"series": "Core levels after a step on β-Si₃N₄(0001) with 6.0 NH₂ and 6.0 NH per nm²: SiMe₃Cl binds at N–H and loses L as HL", "what_changes": "which ligand L reacts", "about": "These values are gathered from the members' own records, and the series may have further members that aren't given here. A pair of members is compared in the methods that have both. The methods disagree on it if two put it in opposite orders, each by more than any stated margin, and it's otherwise too close to tell if one is within that margin. Signs are counted likewise. A percentage is null where the mean size is within the margin. Agreement between methods doesn't show that they're right.", "quantities": [{"quantity": "Si 2p3/2 binding energy from the clean face's vacuum level, in eV", "methods_and_checks": ["Plane-wave PAW DFT in VASP 6.6.1, as the difference of total energies with and without a core hole, corrected on a surface for the hole's periodic images. Each functional takes the same structure, which r²SCAN+rVV10 in our DFT code relaxed, mostly from a learned potential's proposal. Each element's binding energies are tied to one measured line, so the functionals' agreement on their size shows little, and it's their changes between members that test them. The runs have a frozen core, and on our test molecules r²SCAN's 2p shifts of Al, Si, P and S were on average 6 to 7% larger than all-electron PySCF's, by up to 0.6 eV, and some metals' were off by as large a share or more. A small shift whose initial- and final-state parts nearly cancel can be off by a larger one. A member with unlike atoms of an element gives the sort that its note names. Unless the quantity names an element, that atom can be of another element from one member to the next, as the one that binds comes first. Outside metals each face has its own zero, its vacuum level, so a change of binding energy between faces includes that of their potentials, and spectra wouldn't show it as it stands. Members can differ in their site and coverage, and their own records have the known errors."], "members": [{"member": "Cl", "note": "2p3/2 of Si in C3H9Si, bonded to 3 C, and to N of the surface; its sort is unchecked against measurements", "r²SCAN": 104.6, "HSE06": 104.61, "PBEsol": 104.57}, {"member": "Me", "note": "2p3/2 of Si in C2H6ClSi, bonded to 2 C and Cl, and to N of the surface; its sort is unchecked against measurements", "r²SCAN": 105.49, "HSE06": 105.53, "PBEsol": 105.4}], "agreement": {"margin": 0.1, "all methods": {"on_each_member's_sign": {"agree": 2, "disagree": 0}, "on_each_pair's_order": {"agree": 1, "disagree": 0}}, "HSE06 against r²SCAN": {"on_each_member's_sign": {"agree": 2, "disagree": 0}, "on_each_pair's_order": {"agree": 1, "disagree": 0}, "mean_difference": 0.025, "mean_absolute_difference_as_percent_of_the_mean_size": 0.0, "mean_absolute_difference_in_changes_between_members_as_percent_of_their_mean_size": 3.4}, "PBEsol against r²SCAN": {"on_each_member's_sign": {"agree": 2, "disagree": 0}, "on_each_pair's_order": {"agree": 1, "disagree": 0}, "mean_difference": -0.06, "mean_absolute_difference_as_percent_of_the_mean_size": 0.1, "mean_absolute_difference_in_changes_between_members_as_percent_of_their_mean_size": 6.7}}}, {"quantity": "C 1s binding energy from the clean face's vacuum level, in eV", "methods_and_checks": ["Plane-wave PAW DFT in VASP 6.6.1, as the difference of total energies with and without a core hole, corrected on a surface for the hole's periodic images. Each functional takes the same structure, which r²SCAN+rVV10 in our DFT code relaxed, mostly from a learned potential's proposal. Each element's binding energies are tied to one measured line, so the functionals' agreement on their size shows little, and it's their changes between members that test them. The runs have a frozen core, and on our test molecules r²SCAN's 2p shifts of Al, Si, P and S were on average 6 to 7% larger than all-electron PySCF's, by up to 0.6 eV, and some metals' were off by as large a share or more. A small shift whose initial- and final-state parts nearly cancel can be off by a larger one. A member with unlike atoms of an element gives the sort that its note names. Unless the quantity names an element, that atom can be of another element from one member to the next, as the one that binds comes first. Outside metals each face has its own zero, its vacuum level, so a change of binding energy between faces includes that of their potentials, and spectra wouldn't show it as it stands. Members can differ in their site and coverage, and their own records have the known errors."], "members": [{"member": "Cl", "note": "1s of C in C3H9Si, bonded to 3 H and Si; its sort is unchecked against measurements", "r²SCAN": 288.44, "HSE06": 288.46, "PBEsol": 288.47}, {"member": "Me", "note": "1s of C in C2H6ClSi, bonded to 3 H and Si; its sort is unchecked against measurements", "r²SCAN": 288.51, "HSE06": 288.54, "PBEsol": 288.53}], "agreement": {"margin": 0.1, "all methods": {"on_each_member's_sign": {"agree": 2, "disagree": 0}, "on_each_pair's_order": {"agree": 0, "disagree": 0, "too_close_to_tell": 1}}, "HSE06 against r²SCAN": {"on_each_member's_sign": {"agree": 2, "disagree": 0}, "on_each_pair's_order": {"agree": 0, "disagree": 0, "too_close_to_tell": 1}, "mean_difference": 0.025, "mean_absolute_difference_as_percent_of_the_mean_size": 0.0, "mean_absolute_difference_in_changes_between_members_as_percent_of_their_mean_size": null}, "PBEsol against r²SCAN": {"on_each_member's_sign": {"agree": 2, "disagree": 0}, "on_each_pair's_order": {"agree": 0, "disagree": 0, "too_close_to_tell": 1}, "mean_difference": 0.025, "mean_absolute_difference_as_percent_of_the_mean_size": 0.0, "mean_absolute_difference_in_changes_between_members_as_percent_of_their_mean_size": null}}}, {"quantity": "shift from the substrate's own line, of a surface atom that the species has changed, in eV", "methods_and_checks": ["Plane-wave PAW DFT in VASP 6.6.1, as the difference of total energies with and without a core hole, corrected on a surface for the hole's periodic images. Each functional takes the same structure, which r²SCAN+rVV10 in our DFT code relaxed, mostly from a learned potential's proposal. Each element's binding energies are tied to one measured line, so the functionals' agreement on their size shows little, and it's their changes between members that test them. The runs have a frozen core, and on our test molecules r²SCAN's 2p shifts of Al, Si, P and S were on average 6 to 7% larger than all-electron PySCF's, by up to 0.6 eV, and some metals' were off by as large a share or more. A small shift whose initial- and final-state parts nearly cancel can be off by a larger one. A member with unlike atoms of an element gives the sort that its note names. Unless the quantity names an element, that atom can be of another element from one member to the next, as the one that binds comes first. Outside metals each face has its own zero, its vacuum level, so a change of binding energy between faces includes that of their potentials, and spectra wouldn't show it as it stands. Members can differ in their site and coverage, and their own records have the known errors."], "members": [{"member": "Cl", "note": "1s of surface N bonded to H and Si, and to Si of the species; its sort is unchecked against measurements", "r²SCAN": 0.63, "HSE06": 0.62, "PBEsol": 0.58}, {"member": "Me", "note": "1s of surface N bonded to H and Si, and to Si of the species; its sort is unchecked against measurements", "r²SCAN": 0.81, "HSE06": 0.8, "PBEsol": 0.75}], "agreement": {"margin": 0.1, "all methods": {"on_each_member's_sign": {"agree": 2, "disagree": 0}, "on_each_pair's_order": {"agree": 1, "disagree": 0}}, "HSE06 against r²SCAN": {"on_each_member's_sign": {"agree": 2, "disagree": 0}, "on_each_pair's_order": {"agree": 1, "disagree": 0}, "mean_difference": -0.01, "mean_absolute_difference_as_percent_of_the_mean_size": 1.4, "mean_absolute_difference_in_changes_between_members_as_percent_of_their_mean_size": 0.0}, "PBEsol against r²SCAN": {"on_each_member's_sign": {"agree": 2, "disagree": 0}, "on_each_pair's_order": {"agree": 1, "disagree": 0}, "mean_difference": -0.055, "mean_absolute_difference_as_percent_of_the_mean_size": 7.6, "mean_absolute_difference_in_changes_between_members_as_percent_of_their_mean_size": 5.6}}}]}